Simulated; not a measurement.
{"formula": "Sr6MgW4O18", "space_group": "P1", "property": "magnetic ground state among collinear orders", "method": {"name": "r²SCAN+U (U = 3 eV on W)", "program": "dft", "known_error": "On oxides and halides with a U in our tests, it told rightly whether a magnet has a net moment or is an antiferromagnet in 158 of 184, missed measured ordered moments by 0.3 μB on average, and gave an order to 10 of 11 that really have none. Its competing phases and elements may have used any of our builds. Put on one zero, their energies agreed within 0.13 meV per atom in nine of ten, but about one magnetic run in fifty ended in another state."}, "notes": ["The values leave out spin–orbit coupling.", "In our tests on oxides, the gap in r²SCAN with a U missed measured ones by 0.5 eV on average, and was about as often too wide as too narrow.", "With spin–orbit coupling a gap in r²SCAN+U is usually too narrow, so it needn't be nearer the real one than the gap without."], "caution": "Some of these results are doubtful; see the notes after them.", "values": {"magnetic_order": "none", "kind_of_order_is_decided_in_this_method": false, "net_moment_μB_per_formula_unit": 0.0}, "structure": {"cell": {"a": 6.977, "b": 6.936, "c": 8.884, "alpha": 78.72, "beta": 80.02, "gamma": 86.72}, "sites": [["Sr", "1a", 0, 0, 0], ["Sr", "1a", 0.0637, 0.8997, 0.4338], ["Sr", "1a", 0.2715, 0.4899, 0.2417], ["Sr", "1a", 0.4422, 0.1686, 0.6821], ["Sr", "1a", 0.5749, 0.6673, 0.5469], ["Sr", "1a", 0.6758, 0.4129, 0.9401], ["Mg", "1a", 0.7871, 0.553, 0.2281], ["W", "1a", 0.1397, 0.6142, 0.8136], ["W", "1a", 0.5127, 0.9273, 0.1339], ["W", "1a", 0.6306, 0.1252, 0.3152], ["W", "1a", 0.9932, 0.4019, 0.5971], ["O", "1a", 0.0196, 0.6027, 0.0147], ["O", "1a", 0.0611, 0.3166, 0.808], ["O", "1a", 0.1238, 0.2088, 0.5154], ["O", "1a", 0.2197, 0.5712, 0.5735], ["O", "1a", 0.2153, 0.8664, 0.7653], ["O", "1a", 0.2429, 0.8728, 0.1545], ["O", "1a", 0.3804, 0.4973, 0.823], ["O", "1a", 0.6301, 1.0399, 0.9394], ["O", "1a", 0.438, 0.2163, 0.1594], ["O", "1a", 0.4232, 0.922, 0.3783], ["O", "1a", 0.5486, 0.3649, 0.3948], ["O", "1a", 0.5684, 0.6496, 0.1118], ["O", "1a", 0.7607, 0.8628, 0.2313], ["O", "1a", 0.7035, 0.0063, 0.5095], ["O", "1a", 0.7418, 0.3422, 0.6678], ["O", "1a", 0.8421, 0.2534, 0.1813], ["O", "1a", 0.9363, 0.557, 0.4088], ["O", "1a", 0.9056, 0.6513, 0.7209]], "relaxed_in": "r²SCAN+U (U = 3 eV on W)", "starting_structure": "a calculated one from the Materials Project"}, "ground_state": {"method": "r²SCAN+U", "program": "dft", "energy_above_hull_meV_per_atom": 126}, "notes_on_the_results": {"notes": ["A second start reached a lower form with another magnetic state, so the kind of order isn't decided.", "The crystal's relaxation moved far from the starting structure.", "Started from a learned potential's guess instead, DFT relaxes the crystal into another form, with space group P1 and 14.52 Å³ per atom, which is 7 meV per atom lower. That form is ferromagnetic, with moments of up to 0.37 μB within atomic spheres.", "Another structure of this formula, one from the Materials Project in space group P1 too but with its atoms arranged differently, lies 15 meV per atom below the crystal.", "The lowest calculated mixture of competing phases rests on the fitted energy of W, with which that metal's compounds are usually off by 0.1 eV for each of its atoms, and seldom by over 0.3. Alloys and other metal-rich compounds of W are left out in r²SCAN+U, and one of them might lower the mixture.", "No lower state came from starting with parallel or opposed spins.", "A U works against bonds between atoms of Mo or W, and favours moments in their place. In our tests on real crystals that kept such bonds, the U raised the energies above the hull of four oxides of the type A₂Mo₃O₈ by 90 to 125 meV per atom, but those of two other oxides by under 40. There are such bonds in this crystal, whose energy above the hull may therefore be much too high, unless the competing phases have them too."]}}